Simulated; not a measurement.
{"material": "amorphous ZnZrO₃ on 4H-SiC", "family": "amorphous insulators on GaN and silicon carbide", "design": {"channel": "4H-SiC", "host": "Zr", "guest": "Zn", "share": 0.5, "nitrogen": 0}, "what": "one cell of amorphous ZnZrO₃", "formula": "Zn23Zr23O69", "method": "Quenched from the melt with the learned potential PET-MAD, which also gave the vibrations, and relaxed with its cell in r²SCAN (our DFT code). The gap with vibrations is from one snapshot, so its difference from the gap at rest is noisy. A gap is at Γ. It passes over one filled level for every 20 anions, and up to as many empty ones that are spread over fewer than ten atoms. The optical permittivity is from r²SCAN in VASP.", "check_against_measurements": {"summary": "Barriers for holes were compared with 18 photoemission values from three groups, mostly of simple oxides on GaN. A change of insulator within one group's values was 0.63 eV off, against 1.03 eV for predicting no change, but among the metal oxides alone it was hardly better than predicting no change. Barriers for electrons failed the same check (1.6 eV off, no better than no change), and oxynitrides, the interface's own dipole and the other properties are unchecked.", "properties": {"barrier for holes": {"bar": "missed, with an error in a change of 0.63 eV, where 0.5 was allowed and predicting no change gives 1.03", "least_change_taken_as_resolved": "0.65 eV"}}, "failed": {"barrier for electrons": "an error in a change of 1.63 eV, against a bar of 0.50 and 1.60 for predicting no change"}}, "known_limit": "Against 12 measured cases on GaN and SiC, ten of this method's conduction edges were within about 0.8 eV, as often high as low. MgO's was about 3 eV too low, and that of an oxide of Al and Ti 1.5 eV too high. So a change in the barrier for electrons between insulators was no better than predicting none.", "caveats": ["By our own rule, a cell is partly crystallised if its cations' strongest Bragg peak is over half a perfect crystal's. Glassy ones have 0.15 to 0.4 of it, and some lie between.", "The hybrid's gaps of these glasses can miss those of real films by about 2 eV either way. Silica's is 9.9 eV against a measured 8.9 (Afanas'ev and Stesmans, 2000), and MgO's barriers on GaN are 2.3 eV for holes and 0.1 for electrons, against a measured 1.2 and 2.8 (Supardan and colleagues, 2019)."], "quench_ps": 14.7, "partly_crystallised": false, "density_g_cm3": 5.292, "optical_permittivity_zz": 4.166, "gap_ev": {"r2scan": 3.506, "hse06": 4.686, "dielectric_dependent_pbe0": 5.328, "dielectric_dependent_pbe0_with_vibrations": 5.051}, "cations": {"Zn": {"anions_around": 4.174, "median_bond_angstrom": 1.989}, "Zr": {"anions_around": 6.174, "median_bond_angstrom": 2.112}}, "largest_force_left_ev_angstrom": 0.017, "structure_from_learned_potential": {"lattice_angstrom": [[11.396, 0.0, 0.0], [0.0, 11.396, 0.0], [0.0, 0.0, 11.396]], "sites_fractional": [["Zn", 0.0839, 0.8515, 0.114], ["O", 0.1592, 0.7127, 0.1779], ["O", 0.7157, 0.79, 0.6649], ["O", 0.4634, 0.7832, 0.7629], ["O", 0.7222, 0.9861, 0.1594], ["O", 0.2592, 0.0246, 0.3864], ["Zn", 0.701, 0.8416, 0.5001], ["Zn", 0.2421, 0.1885, 0.9103], ["O", 0.4032, 0.2373, 0.9073], ["Zr", 0.399, 0.8784, 0.3644], ["O", 0.053, 0.45, 0.1237], ["O", 0.2028, 0.2804, 0.0503], ["Zr", 0.5636, 0.6313, 0.3866], ["Zr", 0.9715, 0.7531, 0.391], ["Zr", 0.5218, 0.2461, 0.0512], ["O", 0.1688, 0.2161, 0.5626], ["O", 0.7621, 0.949, 0.9047], ["Zr", 0.1169, 0.551, 0.2549], ["O", 0.4668, 0.6422, 0.5683], ["O", 0.3246, 0.7914, 0.9734], ["Zn", 0.8555, 0.5218, 0.8529], ["Zn", 0.6308, 0.0574, 0.2691], ["O", 0.8053, 0.7967, 0.379], ["O", 0.7692, 0.5071, 0.015], ["Zn", 0.1459, 0.8305, 0.5957], ["Zn", 0.8211, 0.582, 0.1764], ["O", 0.9508, 0.6186, 0.2759], ["O", 0.6163, 0.0175, 0.7345], ["O", 0.5325, 0.4158, 0.9819], ["O", 0.0064, 0.8771, 0.9664], ["O", 0.3132, 0.8318, 0.5137], ["O", 0.0634, 0.889, 0.4659], ["O", 0.3507, 0.2787, 0.3857], ["O", 0.3831, 0.683, 0.3461], ["Zr", 0.3314, 0.6811, 0.1326], ["Zr", 0.6996, 0.3352, 0.6849], ["O", 0.3696, 0.8602, 0.1889], ["O", 0.7288, 0.0122, 0.5266], ["O", 0.9454, 0.1053, 0.4106], ["Zn", 0.3968, 0.4078, 0.2817], ["Zn", 0.4678, 0.3332, 0.5251], ["O", 0.5912, 0.2622, 0.8044], ["Zr", 0.9709, 0.2869, 0.7667], ["O", 0.2131, 0.0275, 0.9255], ["O", 0.2301, 0.6988, 0.6856], ["O", 0.7563, 0.5169, 0.711], ["Zr", 0.8037, 0.1662, 0.4791], ["Zn", 0.8855, 0.7326, 0.68], ["O", 0.5607, 0.8153, 0.4027], ["O", 0.7028, 0.1966, 0.3345], ["Zn", 0.0564, 0.5124, 0.5188], ["Zn", 0.3703, 0.1372, 0.2958], ["Zr", 0.8424, 0.7942, 0.9409], ["Zr", 0.3276, 0.6652, 0.8349], ["O", 0.6058, 0.2282, 0.566], ["Zn", 0.9787, 0.3199, 0.2607], ["O", 0.5219, 0.4503, 0.4036], ["O", 0.9955, 0.1203, 0.8116], ["Zr", 0.0668, 0.9696, 0.8203], ["Zn", 0.8064, 0.8606, 0.2221], ["Zn", 0.8117, 0.5271, 0.5341], ["O", 0.6669, 0.7197, 0.8903], ["Zn", 0.1801, 0.2839, 0.4039], ["O", 0.4929, 0.5824, 0.8438], ["O", 0.984, 0.8878, 0.2522], ["O", 0.2945, 0.4776, 0.7914], ["O", 0.2898, 0.5138, 0.2124], ["O", 0.0702, 0.4152, 0.3751], ["O", 0.8065, 0.3215, 0.8401], ["O", 0.5069, 0.6462, 0.1183], ["O", 0.4646, 0.0048, 0.915], ["O", 0.152, 0.2987, 0.821], ["O", 0.676, 0.6241, 0.5176], ["O", 0.9363, 0.8939, 0.7203], ["O", 0.8497, 0.2345, 0.6391], ["O", 0.9355, 0.6439, 0.5435], ["Zr", 0.4842, 0.1229, 0.7717], ["O", 0.532, 0.3267, 0.205], ["Zr", 0.1512, 0.4267, 0.9767], ["Zr", 0.3369, 0.9684, 0.0422], ["Zr", 0.837, 0.3264, 0.0256], ["O", 0.1698, 0.0017, 0.1524], ["O", 0.0405, 0.4117, 0.654], ["Zr", 0.2201, 0.3568, 0.66], ["Zr", 0.6757, 0.3744, 0.3165], ["O", 0.9818, 0.4113, 0.9127], ["O", 0.551, 0.4475, 0.6691], ["O", 0.3841, 0.2776, 0.6819], ["O", 0.1982, 0.9583, 0.693], ["O", 0.7702, 0.3765, 0.4725], ["O", 0.2568, 0.5795, 0.9857], ["O", 0.4986, 0.0368, 0.3678], ["O", 0.9165, 0.6742, 0.8365], ["Zn", 0.5845, 0.8842, 0.8552], ["Zn", 0.3714, 0.8845, 0.671], ["O", 0.8107, 0.7382, 0.1007], ["O", 0.2634, 0.4725, 0.5346], ["Zr", 0.4568, 0.3995, 0.8136], ["O", 0.1368, 0.6463, 0.4229], ["Zn", 0.0972, 0.1528, 0.103], ["O", 0.0977, 0.1978, 0.2726], ["Zn", 0.7755, 0.9631, 0.7126], ["Zn", 0.7901, 0.0662, 0.0274], ["Zr", 0.3015, 0.6442, 0.5118], ["Zn", 0.5617, 0.0652, 0.5313], ["O", 0.4181, 0.1123, 0.1315], ["O", 0.6821, 0.5541, 0.2737], ["O", 0.4122, 0.0436, 0.6206], ["O", 0.6928, 0.215, 0.0365], ["Zn", 0.2522, 0.0725, 0.5603], ["Zr", 0.6056, 0.585, 0.9949], ["O", 0.9336, 0.182, 0.0539], ["Zr", 0.0813, 0.0193, 0.3327], ["Zr", 0.6019, 0.6446, 0.6877], ["O", 0.8272, 0.3699, 0.2054]]}, "structure_after_r2scan": {"lattice_angstrom": [[11.474, -0.08, -0.059], [-0.08, 11.372, 0.047], [-0.059, 0.047, 11.318]], "sites_fractional": [["Zn", 0.0847, 0.8512, 0.1135], ["O", 0.1606, 0.713, 0.1804], ["O", 0.7152, 0.7903, 0.6639], ["O", 0.4637, 0.7841, 0.7642], ["O", 0.7221, 0.9861, 0.1626], ["O", 0.2593, 0.0241, 0.3853], ["Zn", 0.7025, 0.8409, 0.4972], ["Zn", 0.2429, 0.1906, 0.9101], ["O", 0.4041, 0.2365, 0.9087], ["Zr", 0.4008, 0.8793, 0.364], ["O", 0.0547, 0.4458, 0.1257], ["O", 0.2056, 0.2806, 0.052], ["Zr", 0.5639, 0.6318, 0.3811], ["Zr", 0.9723, 0.752, 0.3884], ["Zr", 0.5227, 0.2438, 0.0525], ["O", 0.1699, 0.2151, 0.5635], ["O", 0.7588, 0.9491, 0.9057], ["Zr", 0.1183, 0.5494, 0.2568], ["O", 0.468, 0.6439, 0.5686], ["O", 0.3233, 0.7925, 0.9724], ["Zn", 0.8568, 0.5227, 0.8531], ["Zn", 0.6317, 0.0557, 0.2728], ["O", 0.8071, 0.7935, 0.3784], ["O", 0.7689, 0.5059, 0.0127], ["Zn", 0.1514, 0.8251, 0.5926], ["Zn", 0.8236, 0.5765, 0.1749], ["O", 0.9536, 0.6177, 0.2732], ["O", 0.6142, 0.0203, 0.7305], ["O", 0.5334, 0.4157, 0.9853], ["O", 0.0051, 0.8776, 0.9653], ["O", 0.316, 0.8302, 0.5134], ["O", 0.0667, 0.8861, 0.4641], ["O", 0.3486, 0.2789, 0.3847], ["O", 0.3835, 0.6834, 0.3442], ["Zr", 0.3309, 0.6822, 0.1338], ["Zr", 0.6986, 0.3363, 0.6838], ["O", 0.369, 0.8617, 0.1886], ["O", 0.7291, 0.0122, 0.524], ["O", 0.9479, 0.102, 0.4133], ["Zn", 0.3976, 0.4074, 0.2797], ["Zn", 0.4634, 0.3331, 0.5251], ["O", 0.5907, 0.2638, 0.806], ["Zr", 0.969, 0.2879, 0.7672], ["O", 0.2133, 0.0284, 0.9231], ["O", 0.2331, 0.6953, 0.6841], ["O", 0.7573, 0.518, 0.71], ["Zr", 0.8083, 0.1642, 0.4782], ["Zn", 0.8848, 0.7367, 0.6778], ["O", 0.5623, 0.8157, 0.3985], ["O", 0.7068, 0.1969, 0.334], ["Zn", 0.0534, 0.5142, 0.5201], ["Zn", 0.371, 0.1378, 0.2974], ["Zr", 0.8411, 0.7946, 0.9396], ["Zr", 0.3294, 0.6642, 0.8358], ["O", 0.6005, 0.2297, 0.5673], ["Zn", 0.98, 0.3216, 0.2565], ["O", 0.522, 0.4513, 0.4031], ["O", 0.9959, 0.1213, 0.8111], ["Zr", 0.0655, 0.9703, 0.8179], ["Zn", 0.8049, 0.8581, 0.2203], ["Zn", 0.8097, 0.5316, 0.5345], ["O", 0.6672, 0.7172, 0.8879], ["Zn", 0.1794, 0.2835, 0.403], ["O", 0.4928, 0.5825, 0.8469], ["O", 0.9833, 0.8876, 0.2495], ["O", 0.2959, 0.4756, 0.7949], ["O", 0.2888, 0.5134, 0.2139], ["O", 0.0694, 0.4141, 0.3773], ["O", 0.8057, 0.3202, 0.8397], ["O", 0.5052, 0.6489, 0.1187], ["O", 0.4668, 0.0064, 0.9164], ["O", 0.1498, 0.2998, 0.8229], ["O", 0.6742, 0.6255, 0.5149], ["O", 0.9308, 0.8984, 0.7204], ["O", 0.8474, 0.2344, 0.6392], ["O", 0.9358, 0.646, 0.5439], ["Zr", 0.4839, 0.1249, 0.7713], ["O", 0.5309, 0.3232, 0.2078], ["Zr", 0.152, 0.426, 0.9769], ["Zr", 0.3363, 0.969, 0.0407], ["Zr", 0.8351, 0.326, 0.0256], ["O", 0.17, 0.0023, 0.1513], ["O", 0.0424, 0.4112, 0.6532], ["Zr", 0.2198, 0.3558, 0.6614], ["Zr", 0.6749, 0.3745, 0.3178], ["O", 0.9815, 0.4126, 0.9125], ["O", 0.5522, 0.4498, 0.6712], ["O", 0.3833, 0.2787, 0.6836], ["O", 0.1962, 0.9542, 0.6927], ["O", 0.7666, 0.3795, 0.4752], ["O", 0.2547, 0.5803, 0.9872], ["O", 0.4989, 0.0376, 0.3705], ["O", 0.9155, 0.6772, 0.8359], ["Zn", 0.5841, 0.8859, 0.8559], ["Zn", 0.3708, 0.8855, 0.6725], ["O", 0.8075, 0.7358, 0.0991], ["O", 0.2683, 0.4696, 0.5343], ["Zr", 0.458, 0.4001, 0.8152], ["O", 0.1373, 0.6445, 0.4257], ["Zn", 0.0973, 0.1532, 0.1017], ["O", 0.0949, 0.1976, 0.2721], ["Zn", 0.7719, 0.9647, 0.7135], ["Zn", 0.7891, 0.0664, 0.0291], ["Zr", 0.3048, 0.6416, 0.5104], ["Zn", 0.563, 0.0643, 0.5355], ["O", 0.4188, 0.1111, 0.1332], ["O", 0.6799, 0.553, 0.2679], ["O", 0.4096, 0.0452, 0.6215], ["O", 0.6926, 0.2141, 0.0388], ["Zn", 0.2516, 0.0714, 0.5595], ["Zr", 0.6064, 0.586, 0.9991], ["O", 0.9329, 0.1835, 0.0548], ["Zr", 0.0823, 0.0186, 0.3314], ["Zr", 0.602, 0.6446, 0.6885], ["O", 0.8274, 0.3737, 0.2064]]}, "run_times": ["r²SCAN and HSE06 on the channel's crystal in our DFT code (8 atoms): 8 s on 16 vCPUs (Intel Xeon).", "melt, quench and vibrations of the glass with PET-MAD, 6 runs (115 atoms): 921 to 3,405 s each on 4 vCPUs (AMD EPYC, Intel Xeon).", "r²SCAN relaxation of the glass in our DFT code, 6 runs (115 atoms): 281 to 724 s each on 16 vCPUs (Intel Xeon).", "levels of the glass in our DFT code, once with HSE06 and twice with dielectric-dependent PBE0, 6 runs (115 atoms): 456 to 703 s each on 16 vCPUs (Intel Xeon).", "melt and quench of the insulator on the channel with PET-MAD, 10 runs (285 atoms): 1,230 to 1,763 s each on 16 vCPUs (AMD EPYC).", "r²SCAN relaxation of the stack in our DFT code, 10 runs (381 atoms): 148 to 641 s each on 16 vCPUs (AMD EPYC, Intel Xeon)."]}